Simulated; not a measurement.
{"formula": "CaMnAl9", "space_group": "P6_3/mmc", "property": "relaxed structure and formation energy", "method": {"name": "r²SCAN", "program": "dft", "known_error": "On magnetic metals in our tests, it missed measured formation enthalpies by 0.08 eV per atom and volumes by 2% on average. Its competing phases and elements may have used any of our builds. Put on one zero, their energies agreed within 0.13 meV per atom in nine of ten, but about one magnetic run in fifty ended in another state."}, "notes": ["A learned potential took the relaxation's first steps, and DFT finished it. No distortion of lower symmetry was looked for, except any that an order of spins or orbitals brings, so the crystal may be unstable against one.", "The hull is built from a list of measured and predicted phases of these elements, in the same method. Most of those were relaxed by a learned potential and then loosely by DFT, which in a few left the potential's cell as it was.", "In our tests the cohesive energies of 22 transition metals missed by 0.4 eV per atom on average, and a compound carries its elements' errors in proportion.", "The states at the Fermi level are averaged over about 0.1 eV.", "A label such as Al1 counts that element's sites, in the structure's order.", "The formation energy is relative to fcc Ca, antiferromagnetic δ-Mn (lower in r²SCAN than its usual form) and fcc Al.", "Our list of phases has no other structure of this formula, so none was compared.", "r²SCAN can give a metal moments that are too large, or that the real one lacks, and can choose the wrong order."], "caution": "Some of these results are doubtful; see the notes after them.", "structure": {"cell": {"a": 7.397, "c": 8.27}, "sites": [["Ca", "2b", 0, 0, 0.25], ["Mn", "2c", "1/3", "2/3", 0.25], ["Al", "6h", 0.5295, 0.059, 0.25], ["Al", "12k", 0.2084, 0.4168, 0.022]], "relaxed_in": "r²SCAN", "before_relaxation": {"source": "a guess, made by putting other elements into another crystal's structure, and relaxing or resizing it with learned potentials", "space_group": "P6_3/mmc", "cell": {"a": 7.36, "c": 8.238}, "sites": [["Ca", "2b", 0, 0, 0.25], ["Mn", "2c", "1/3", "2/3", 0.25], ["Al", "6h", 0.527, 0.054, 0.25], ["Al", "12k", 0.2096, 0.4192, 0.0238]]}}, "values": {"formation_energy_eV_per_atom": -0.128, "energy_above_hull_meV_per_atom": 55, "cohesive_energy_eV_per_atom": 3.55, "band_gap_eV": 0.0, "states_at_fermi_level_per_eV_per_atom": 0.38, "unenhanced_sommerfeld_coefficient_mJ_per_K2_per_mol_of_atoms": 0.89, "density_g_per_cm3": 2.86, "volume_Å3_per_atom": 17.81, "magnetic_order": "antiferromagnetic", "kind_of_order_is_decided_in_this_method": true, "net_moment_μB_per_formula_unit": 0.0, "dimensions_of_bonding": 3, "is_polar": false, "nearest_neighbours_Å": {"Mn–Al": 2.47, "Ca–Al": 3.27}, "neighbours": {"Ca": "18 Al (6 at 3.27, 6 at 3.49 and 6 at 3.72 Å)", "Mn": "9 Al (6 at 2.47 and 3 at 2.51 Å) [tricapped trigonal prism]", "Al1": "1 Mn at 2.51 Å, 10 Al (4 at 2.81, 4 at 2.90 and 2 at 3.04 Å) and 2 Ca at 3.72 Å", "Al2": "1 Mn at 2.47 Å, 8 Al at 2.69 to 2.90 Å and 2 Ca at 3.27 and 3.49 Å"}, "lowest_mixture_of_other_formulas": [{"formula": "Mn3Al10", "space_group": "P6_3/mmc", "share_of_atoms": 0.394, "formation_energy_eV_per_atom": -0.214, "structure_is_from": "the Materials Project"}, {"formula": "Al", "share_of_atoms": 0.333}, {"formula": "CaAl2", "space_group": "Fd-3m", "share_of_atoms": 0.273, "formation_energy_eV_per_atom": -0.363, "structure_is_from": "the Materials Project"}], "energy_above_that_mixture_meV_per_atom": 55}, "notes_on_the_results": {"notes": ["The relaxed crystal is itself among the listed phases, one built by analogy with a form of CaNiAl₉.", "In its magnetic order, a distortion shifts atoms by up to 0.07 Å, which is averaged out in the structure that is given."]}, "run_times": {"relaxation_and_ground_state": ["The learned potential PET-OMat, first guess at the structure, which DFT may not use (22 atoms): 10 s on 4 vCPUs (AMD EPYC).", "r²SCAN single point, 2 runs (22 atoms): 15 s (48 k-points, spin-polarised) and 15 s (135 k-points, light settings) on 4 vCPUs (AMD EPYC).", "r²SCAN single point, 20 runs (spin-polarised): from 8 s (22 atoms, 135 k-points, light settings) to 40 s (44 atoms, 144 k-points) on 16 vCPUs (AMD EPYC), summing to 6.0 min.", "r²SCAN relaxation, 8 runs (spin-polarised): from 16 s (22 atoms, 5×5×5 k-mesh, 5 steps) to 35 s (44 atoms, 75 k-points, 5 steps) on 16 vCPUs (AMD EPYC), summing to 3.2 min.", "r²SCAN single point with band energies (44 atoms, 144 k-points, bands at 50 k-points, spin-polarised): 62 s on 16 vCPUs (AMD EPYC).", "Together these used 2.8 vCPU-hours."]}}